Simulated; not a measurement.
{"material": "amorphous Sn₄₅In₄₂Zn₁₃ oxide", "nominal_atomic_percent": {"In": 15.79, "O": 62.41, "Sn": 16.92, "Zn": 4.89}, "how_its_cells_were_made": "The learned potential PET-MAD-S 1.6 cooled 6 melts of about 101 atoms (starting temperature 3400 to 3900 K) at 76 to 86 K/ps, with its pressure corrected to DFT's, to 45% of their starting temperature, and then to 300 K in a few ps. VASP, in r²SCAN+rVV10 without spin, then relaxed each glass's atoms and volume at 0 K. Springs kept the hot anions from pairing. So fast a quench leaves more disorder than a real glass has, and the composition may really crystallise or unmix.", "remarks": ["Some of these results are doubtful; see the notes after them."], "cell": "Number 4 of 5. One cell's values scatter about the glass's.", "atoms_in_the_cell": {"In": 16, "O": 63, "Sn": 17, "Zn": 5}, "structure": {"method": "A learned potential's quench, last relaxed in r²SCAN+rVV10 by our DFT code.", "cubic_cell_side_angstrom": 10.861, "positions_angstrom": {"In": [[1.03, 1.49, 1.18], [2.27, 3.74, 10.1], [8.11, 5.65, 8.13], [8.19, 1.29, 9.04], [0.56, 6.86, 0.89], [8.96, 1.46, 3.07], [5.45, 3.37, 8.86], [1.85, 5.78, 7.66], [7.19, 8.51, 5.91], [10.46, 3.33, 6.8], [2.91, 9.21, 1.84], [0.13, 4.23, 3.23], [0.47, 0.51, 8.95], [6.44, 10.11, 2.18], [2.05, 1.29, 4.26], [6.77, 8.43, 9.51]], "O": [[5.69, 1.79, 10.43], [10.0, 0.25, 4.47], [9.5, 4.19, 8.65], [6.59, 1.94, 7.83], [9.61, 5.79, 3.76], [1.39, 5.8, 2.65], [1.28, 2.24, 5.86], [10.34, 0.18, 1.79], [6.11, 6.57, 5.28], [4.37, 10.44, 9.0], [7.43, 6.51, 9.93], [8.81, 5.1, 6.16], [3.37, 4.81, 0.92], [3.43, 6.3, 6.23], [7.15, 5.87, 2.94], [2.04, 0.28, 7.59], [0.97, 5.18, 5.37], [9.61, 0.01, 9.95], [3.72, 2.53, 4.32], [3.03, 2.23, 0.8], [7.75, 0.69, 1.39], [9.65, 3.09, 4.62], [3.6, 7.87, 3.47], [4.81, 7.69, 9.4], [7.42, 8.88, 0.64], [1.93, 0.12, 2.55], [10.3, 8.23, 10.53], [6.39, 3.67, 5.08], [3.36, 5.35, 9.15], [0.56, 2.34, 10.13], [6.12, 4.33, 0.23], [9.35, 8.88, 2.5], [0.74, 5.13, 10.56], [4.56, 10.31, 1.23], [9.26, 5.47, 0.91], [3.52, 2.29, 9.06], [1.03, 7.79, 5.23], [2.36, 8.17, 7.91], [1.7, 10.17, 4.85], [6.12, 5.08, 7.79], [4.1, 5.22, 3.82], [10.35, 2.97, 1.64], [4.53, 0.95, 6.18], [8.28, 2.77, 10.52], [5.34, 2.53, 2.45], [5.38, 8.99, 6.81], [10.58, 9.67, 7.47], [7.47, 10.55, 6.31], [1.07, 8.39, 2.32], [9.81, 1.49, 7.61], [8.09, 7.78, 7.81], [4.18, 3.57, 6.93], [7.06, 10.38, 9.03], [6.56, 8.54, 3.57], [9.06, 8.05, 5.13], [7.89, 3.26, 2.64], [5.46, 6.87, 1.29], [6.85, 0.65, 3.84], [10.78, 6.64, 7.6], [1.72, 2.93, 2.91], [2.63, 7.74, 0.23], [2.07, 10.67, 10.52], [1.47, 3.73, 7.92]], "Sn": [[5.55, 1.87, 4.59], [10.25, 6.54, 5.64], [7.29, 5.81, 0.87], [3.96, 0.78, 10.54], [5.79, 0.02, 7.52], [5.1, 5.01, 6.01], [8.1, 4.44, 4.28], [3.61, 3.54, 2.44], [9.97, 3.88, 10.64], [2.8, 2.17, 7.14], [9.25, 9.71, 0.64], [1.47, 9.38, 6.61], [5.38, 6.91, 3.37], [2.33, 6.47, 4.3], [4.07, 6.37, 10.74], [0.16, 9.79, 3.36], [6.8, 2.54, 1.05]], "Zn": [[4.26, 7.67, 7.48], [9.92, 8.16, 8.6], [9.34, 0.05, 6.31], [8.44, 7.48, 3.32], [2.98, 9.1, 9.54]]}}, "density": {"method": "The volume that VASP's r²SCAN+rVV10 gave after the learned potential's quench.", "known_error": "It was 4% from the measured density (root mean square) in 45 oxide glasses and dense films.", "g_per_cm3": 6.73}, "thermal_conductivity": {"method": "Calculated by the harmonic theory of Allen and Feldman, in r²SCAN+rVV10 without spin, by our plane-wave PAW DFT code. That relaxed the cell's atoms again at its volume, to 0.003 eV/Å, and found its force constants by perturbation theory, at 500 eV and Γ. They were interpolated to 4×4×4 wavevectors, with the long-ranged forces of the Born charges. A mode's diffusivity sums its couplings to the others by the heat flux, and we gave that sum's delta function a Gaussian's standard deviation of 1 meV, which is four spacings of the lower half of the modes. The modes have Bose–Einstein statistics, and the structure is frozen at every temperature. Anharmonicity, the long free paths of sound waves, any electrons' heat and a film's interfaces are left out.", "known_error": "It usually reads low, and it failed its check on films. For about 55 bulk oxide glasses at room temperature, it gave a median 0.8 of the measured value, and 0.65 to 1.1 for eight in ten. About a quarter of those were measured as diffusivities, which we multiplied by our own heat capacities. For 19 oxide and nitride films the median was 0.8 too, but that range was 0.5 to 1.6, and it predicted the changes between one laboratory's films no better than assuming none. In–Zn and In–Ga–Zn oxides read 0.45 to 0.75, and no oxide of Hf or Zr could be checked. Other temperatures are nearly unchecked, and the cold values can be much lower still, as Si₃N₄'s was at 100 K.", "at_300_k_w_per_m_k": 0.838, "along_x_y_and_z_at_300_k_w_per_m_k": [0.828, 0.836, 0.85], "by_temperature_w_per_m_k": {"100 K": 0.466, "150 K": 0.617, "200 K": 0.719, "250 K": 0.79, "300 K": 0.838, "400 K": 0.896, "500 K": 0.927, "600 K": 0.945}}, "dielectric_response": {"method": "Perturbation theory in r²SCAN+rVV10 by our DFT code, on a shifted 2×2×2 mesh, with the ions' part from the harmonic modes at Γ. One soft mode can dominate that part in a cell.", "known_error": "These weren't themselves checked against measurements. In 356 oxide cells both constants were a median 2% above those of a method in VASP, whose static constant erred by about 25% against measured oxides. That one was 1.6 to 1.8 times too high for five of nine films with much La or Zr, and only 0.4 to 0.6 of the four highest measured constants, those of Nb₂O₅, SrTa₂O₆, LaLuO₃ and a bismuth borate.", "electronic_dielectric_constant": 4.49, "static_dielectric_constant": 17.0, "mean_born_charges_e": {"In": 3.37, "O": -2.12, "Sn": 4.04, "Zn": 2.23}}, "notes_on_the_results": {"remarks": ["1 of the 6 melts ended with crystallites or stacked layers, and is left out."]}, "run_times": ["r²SCAN+rVV10 relaxation, perturbation theory with a field and Allen–Feldman sums in our DFT code (101 atoms): 725 s on 16 vCPUs (AMD EPYC)."]}